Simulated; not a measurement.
{"formula": "Co4ZnGa3", "space_group": "R-3m", "property": "magnetic ground state among collinear orders", "method": {"name": "r²SCAN", "program": "dft", "known_error": "On metals of V to Ni other than oxides and halides in our tests, it told rightly whether a magnet has a net moment or is an antiferromagnet in 82 of 96, made strong magnets' net moments 14% too large on average, and gave moments to 13 of 22 that have no magnetic order. Its competing phases and elements may have used any of our builds. Put on one zero, their energies agreed within 0.13 meV per atom in nine of ten, but about one magnetic run in fifty ended in another state."}, "notes": ["The moments are spins alone, and a site's is that within a sphere whose radius is about 0.4 of its atom's shortest bond.", "A label such as Co1 counts that element's sites, in the structure's order.", "r²SCAN puts the magnetic metals Cr, Fe and Co too low in energy beside many of their compounds, so one that has been made can seem unstable, most of all where that element is among its competing phases.", "Plain r²SCAN's moments in the antiferromagnetic metals that we tested were about right where the measured ones are large, but 1 to 2 μB too high where those are about 2 μB or less. Plain r²SCAN also gives moments, small or large, to many metals that have no magnetic order."], "caution": "Some of these results are doubtful; see the notes after them.", "structure": {"cell": {"a": 4.03, "c": 19.759}, "sites": [["Co", "6c", 0, 0, 0.1263], ["Co", "6c", 0, 0, 0.3763], ["Zn", "3a", 0, 0, 0], ["Ga", "3b", 0, 0, 0.5], ["Ga", "6c", 0, 0, 0.2519]], "relaxed_in": "r²SCAN", "starting_structure": "a guess, made by putting other elements into another crystal's structure, and relaxing or resizing it with learned potentials"}, "values": {"magnetic_order": "antiferromagnetic", "kind_of_order_is_decided_in_this_method": true, "net_moment_μB_per_formula_unit": 0.0, "site_moments_μB": {"Co1": [0.66, -0.66], "Co2": [0.66, -0.66]}, "list_of_orders": [{"order": "the ground state's order (spins opposed in 2/3 of the Co1–Co1 pairs at 2.81 Å and 1/3 of the Co2–Co2 pairs at 2.87 Å)", "energy_meV_per_magnetic_atom": -6.5}, {"order": "spins opposed in 2/3 of the Co2–Co2 pairs at 2.87 Å (0.7 μB on only half of the Co)", "energy_meV_per_magnetic_atom": -5.6}, {"order": "no moments", "energy_meV_per_magnetic_atom": 0}]}, "ground_state": {"method": "r²SCAN", "program": "dft", "energy_above_hull_meV_per_atom": 22}, "notes_on_the_results": {"notes": ["By their coarse meshes of k-points, the list's energies can be several meV off.", "Spins are opposed in 2/3 of the Co1–Co1 pairs at 2.82 Å and in 2/3 of the Co1–Co2 pairs at 2.85 Å. DFT often gives a metal weak moments that the real one lacks, so this one's may not be real.", "This is the lowest state found from ten collinear starts. The list's distances and energies, per Co, are from rougher runs with fewer k-points, on the structure relaxed from parallel spins. With the two compared states relaxed and with the full k-points, this state lies 9.7 meV per Co below the state without moments.", "In its magnetic order, a distortion strains the crystal by up to 1.1%, which is averaged out in the structure that is given."]}}